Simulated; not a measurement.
{"formula": "Cs2ReF7", "space_group": "C2/c", "property": "relaxed structure and formation energy", "method": {"name": "r²SCAN", "program": "dft", "known_error": "On oxides and halides in our tests, it missed measured formation enthalpies by 0.07 eV per atom and volumes by 1% on average. Its competing phases and elements may have used any of our builds. Put on one zero, their energies agreed within 0.13 meV per atom in nine of ten, but about one magnetic run in fifty ended in another state."}, "notes": ["The values with spin–orbit coupling rest on a further run, with no atom moved and the spins started along c. All the others leave it out.", "The hull is built from a list of measured and predicted phases of these elements, in the same method. Most of those were relaxed by a learned potential and then loosely by DFT, which in a few left the potential's cell as it was.", "In our tests the cohesive energies of 22 transition metals missed by 0.4 eV per atom on average, and a compound carries its elements' errors in proportion.", "A label such as F1 counts that element's sites, in the structure's order.", "The formation energy is relative to bcc Cs, hcp Re and F₂ molecules.", "Our list of phases has no other structure of this formula, so none was compared.", "With spin–orbit coupling a gap in r²SCAN is usually too narrow, so it needn't be nearer the real one than the gap without.", "The magnetic orders were compared without spin–orbit coupling, which is strong on Re, and can change which is lowest.", "r²SCAN can choose the wrong magnetic order, or give one to a crystal that really has none."], "caution": "Some of these results are doubtful; see the notes after them.", "values": {"formation_energy_eV_per_atom": -2.756, "energy_above_hull_meV_per_atom": 10, "cohesive_energy_eV_per_atom": 4.26, "band_gap_eV": 2.15, "gap_is_direct": false, "least_direct_gap_eV": 2.91, "density_g_per_cm3": 5.25, "volume_Å3_per_atom": 18.51, "magnetic_order": "ferromagnetic", "kind_of_order_is_decided_in_this_method": false, "net_moment_μB_per_formula_unit": 2.0, "formation_energy_with_spin_orbit_eV_per_atom": -2.75, "band_gap_with_spin_orbit_eV": 1.99, "dimensions_of_bonding": 3, "is_polar": false, "nearest_neighbours_Å": {"Re–F": 1.94, "Cs–F": 2.91}, "neighbours": {"Cs": "11 F at 2.91 to 3.54 Å [1 more F at 3.85 Å]", "Re": "7 F (2 at 1.94, 3 at 1.95 and 2 at 1.96 Å) [ReF₇ pentagonal bipyramid]", "F1": "1 Re at 1.95 Å and 2 Cs at 2.91 Å", "F2": "1 Re at 1.96 Å and 4 Cs at 3.16 to 3.54 Å", "F3": "1 Re at 1.94 Å and 2 Cs at 3.00 Å", "F4": "1 Re at 1.95 Å and 4 Cs at 3.24 to 3.41 Å"}, "lowest_mixture_of_other_formulas": [{"formula": "Cs2ReF8", "space_group": "Pnma", "share_of_atoms": 0.55, "formation_energy_eV_per_atom": -2.741, "structure_is_by_analogy": true}, {"formula": "Cs2ReF6", "space_group": "P-3m1", "share_of_atoms": 0.45, "formation_energy_eV_per_atom": -2.798, "structure_is_from": "the Materials Project"}], "energy_above_that_mixture_meV_per_atom": 10}, "structure": {"cell": {"a": 15.267, "b": 6.479, "c": 10.421, "beta": 134.1}, "sites": [["Cs", "8f", 0.1686, 0.0463, 0.254], ["Re", "4e", 0, 0.529, 0.25], ["F", "4e", 0, 0.8299, 0.25], ["F", "8f", 0.0707, 0.2838, 0.4042], ["F", "8f", 0.0762, 0.3801, 0.9854], ["F", "8f", 0.1577, 0.4629, 0.8233]], "relaxed_in": "r²SCAN", "before_relaxation": {"source": "a calculated one from the Alexandria database", "space_group": "C2/c", "cell": {"a": 15.329, "b": 6.719, "c": 10.87, "beta": 134.14}, "sites": [["Cs", "8f", 0.1697, 0.0665, 0.2609], ["Re", "4e", 0, 0.5443, 0.25], ["F", "4e", 0, 0.8391, 0.25], ["F", "8f", 0.0701, 0.3036, 0.3996], ["F", "8f", 0.0828, 0.3664, 0.9817], ["F", "8f", 0.1562, 0.4528, 0.8129]]}}, "notes_on_the_results": {"notes": ["DFT reaches this structure both by itself and after a learned potential has taken the relaxation's first steps. No distortion of lower symmetry was looked for, except any that an order of spins or orbitals brings, so the crystal may be unstable against one.", "The lowest orders that were compared lie within 1 meV per magnetic atom of each other, so in this method the crystal would order only below about 10 K, if at all, unless other pairs of spins couple more strongly.", "The magnetic order is undecided, since the lowest states are too close to rank with confidence.", "The band gap runs from the top of the valence bands at Γ in the majority spin to the bottom of the conduction bands at the zone-boundary point k = (0.5, 0.5, 0) in the other. The least direct gap within one spin lies at Γ. Here k is in the reciprocal axes of the conventional cell.", "Without a U, the gap in r²SCAN of a compound with moments on an open d shell can be several times too narrow."]}, "run_times": {"relaxation_and_ground_state": ["The learned potential PET-MAD, first guess at the structure, which DFT may not use (20 atoms): 14 s on 4 vCPUs (AMD EPYC).", "r²SCAN single point, 9 runs (20 atoms): from 8 s to 32 s (both of those: 18 k-points, spin-polarised, light settings) on 4 vCPUs, summing to 2.7 min.", "r²SCAN single point, 9 runs (spin-polarised): from 7 s (40 atoms, 9 k-points, light settings) to 21 s (20 atoms, 108 k-points) on 16 vCPUs, summing to 99 s.", "r²SCAN relaxation, 2 runs (20 atoms, spin-polarised, 6 steps): 8 s (18 k-points) and 16 s (24 k-points) on 16 vCPUs (AMD EPYC).", "r²SCAN single point with band energies, 3 runs (20 atoms, spin-polarised): from 8 s (18 k-points, bands at 20 k-points) to 33 s (108 k-points, bands at 36 k-points) on 16 vCPUs (Intel Xeon), summing to 69 s.", "r²SCAN+SOC single point with band energies, 2 runs (20 atoms, 18 k-points): 15 s (with a search for the band edges over many further k-points) and 29 s (bands at 20 k-points) on 16 vCPUs.", "Together these used 75 vCPU-minutes."]}}